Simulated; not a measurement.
{"formula": "CsAc2F7", "space_group": "Cmmm", "property": "refractive index and optical absorption", "method": {"name": "r²SCAN by independent particles, moved to HSE06's gap, without excitons, local fields, phonons or spin–orbit coupling", "program": "dft", "known_error": "In our tests on 54 crystals with direct gaps over 1.2 eV, it missed the refractive index measured below the gap by 3% on average, while Abbe numbers were about a quarter too high, and absorption near the edge was often only half the measured."}, "notes": ["The onsets rest on HSE06's gap, which is too narrow in such halides, and leave out excitons, which lower a real edge and so take back part of that error. In our tests on five, that gap lay from 1.5 eV under the measured edge of absorption to 0.3 above it.", "The remaining notes are on the crystal's structure and ground state.", "The gap of a halide in r²SCAN is typically 25 to 35% too narrow, by our tests.", "With spin–orbit coupling a gap in r²SCAN is usually too narrow, so it needn't be nearer the real one than the gap without."], "caution": "Some of these results are doubtful; see the notes after them.", "values": {"refractive_index_at_long_wavelengths": 1.45, "electronic_permittivity": 2.11, "refractive_index_at_589_nm": 1.46, "birefringence_at_long_wavelengths": 0.005, "birefringence_at_589_nm": 0.005, "abbe_number": 90, "onset_of_direct_absorption_at_1_per_μm_eV": 7.81, "onset_above_band_gap_eV": 0.17, "onset_of_direct_absorption_at_10_per_μm_eV": 9.8, "direct_absorption_at_589_nm_per_μm": 0, "efficiency_of_an_ideal_solar_cell_0.5_μm_thick_by_direct_absorption_percent": 0.0}, "structure": {"cell": {"a": 7.813, "b": 12.426, "c": 4.799}, "sites": [["Cs", "2a", 0, 0, 0], ["Ac", "4j", 0, 0.3051, 0.5], ["F", "2c", 0.5, 0, 0.5], ["F", "4i", 0, 0.2751, 0], ["F", "8q", 0.1908, 0.1446, 0.5]], "relaxed_in": "r²SCAN", "starting_structure": "a calculated one, made by putting other elements into a structure from the Materials Project or the Crystallography Open Database and relaxing it with the learned potential PET-OMat"}, "ground_state": {"method": "r²SCAN", "program": "dft", "energy_above_hull_meV_per_atom": 110, "magnetic_order": "none"}, "notes_on_the_results": {"notes": ["Every transition is moved up by 1.20 eV, which makes the least direct gap 7.64 eV, as in HSE06. That is also its band gap.", "The transition across r²SCAN's least direct gap, at Γ, is weak: its Kane energy 2|p|²/m is 0.53 eV, as a mean over polarisations (1.6 along a, 0.00 along b and 0.00 along c). The first transition at that point whose mean Kane energy is 1 eV or more lies 1.32 eV higher.", "Some polarisation reaches 1 per μm at 7.71 eV, and at 8.56 eV all of them do, a spread of 0.85 eV. By axis, it is first reached at 7.71 eV along a, 7.78 eV along b and 8.56 eV along c.", "Up to 15 eV, the mean ε₂, smoothed by 0.1 eV, has peaks of 2.6 at 11.8 eV and 2.3 at 14.2 eV.", "Spin–orbit coupling, which is left out, narrows the least direct gap by 0.23 eV, and may move the onsets by as much."]}, "run_times": {"this_property": ["HSE06 single point with band energies (10 atoms, 36 k-points, bands at 6 k-points): 12 s on 16 vCPUs (AMD EPYC).", "r²SCAN single point with independent-particle optics, 2 runs (10 atoms, 72 k-points): 14 s (1 k-point for the optics, 52 empty bands) and 2.5 min (71 empty bands, k·p interpolation between the k-points) on 4 vCPUs (AMD EPYC).", "Together these used 14 vCPU-minutes."]}}